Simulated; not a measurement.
{"series": "A molecule parts over two of the surface's atoms (the etchant: F₂; the proton's relay: none; the surface: bare GaSb(110); the atoms to which its halves are drawn: Ga and Sb; the earlier steps' gas: F₂)", "what_changes": "the number of earlier steps on that atom", "about": "These values are gathered from the members' own records, and the series may have further members that aren't given here. A pair of members is compared in the methods that have both. The methods disagree on it if two put it in opposite orders, each by more than any stated margin, and it's otherwise too close to tell if one is within that margin. Signs are counted likewise. A percentage is null where the mean size is within the margin. Agreement between methods doesn't show that they're right.", "quantities": [{"quantity": "the largest rise on the whole way from the reactants to the products, any desorption included, in eV", "methods_and_checks": ["Plane-wave PAW DFT on slabs in VASP 6.6.1, with no zero-point terms. A learned potential proposed the structures, r²SCAN+rVV10 converged them, and any other method is a single point on those. This sort of step hasn't been checked against measurements. Where 17 saddles from the same search were set against experiments, mostly for small molecules on silicon and metals, r²SCAN+rVV10's energy from the gas was off by 0.38 eV on average (70% of their mean size), and too low in 16. These checks, and any counts of repeated searches, are from calculations in our DFT code, another code. The quickest 26 of 28 steps that were searched afresh in both codes had the same sort of outcome, though in one a search found only a part of the path. Their r²SCAN+rVV10 barriers and other energies differed by a mean 0.018 eV (under 2%), and by at most 0.05 eV but for two reaction energies (0.13 and 0.28 eV), whose searches probably found different products. The other 2 weren't compared. RPBE has no dispersion term, so can put a state that dispersion binds, as it does a large adsorbed molecule, far too high. The methods' agreement is therefore also counted without it."], "members": [{"member": "1", "note": "Its own record lists a doubt. Its path starts with one bond already parted, for which no saddle was located. On its path the gas has already split at other atoms by the path's start, at -6.08 eV in r²SCAN+rVV10, and the way on to the named cation is uphill. In its path's product the new halogen also bridges to a second cation, Ga53.", "r²SCAN+rVV10": 0.35, "HSE06-D3(BJ)": 0.42, "rev-vdW-DF2": 0.32, "RPBE": 0.38}, {"member": "2", "note": "No saddle was found. Its own record lists a doubt.", "r²SCAN+rVV10": 0.0}]}, {"quantity": "the reaction energy, in eV", "methods_and_checks": ["Plane-wave PAW DFT on slabs in VASP 6.6.1, with no zero-point terms. A learned potential proposed the structures, r²SCAN+rVV10 converged them, and any other method is a single point on those. This sort of step hasn't been checked against measurements. Where 17 saddles from the same search were set against experiments, mostly for small molecules on silicon and metals, r²SCAN+rVV10's energy from the gas was off by 0.38 eV on average (70% of their mean size), and too low in 16. These checks, and any counts of repeated searches, are from calculations in our DFT code, another code. The quickest 26 of 28 steps that were searched afresh in both codes had the same sort of outcome, though in one a search found only a part of the path. Their r²SCAN+rVV10 barriers and other energies differed by a mean 0.018 eV (under 2%), and by at most 0.05 eV but for two reaction energies (0.13 and 0.28 eV), whose searches probably found different products. The other 2 weren't compared. RPBE has no dispersion term, so can put a state that dispersion binds, as it does a large adsorbed molecule, far too high. The methods' agreement is therefore also counted without it."], "members": [{"member": "1", "note": "Its own record lists a doubt. On its path the gas has already split at other atoms by the path's start, at -6.08 eV in r²SCAN+rVV10, and the way on to the named cation is uphill. Its path ends as *GaF–F + F (on 1 Sb), where F63 is shared with Ga53. It's to the lowest product found, which is at another bond or site than the path. The path's own is -5.85 eV in r²SCAN+rVV10. The lowest product also has Sb43–Ga49 and Ga49–Sb55 parted, which its energy includes. In the lowest product F64 lies 1.6 Å under Ga49, where it may not get directly from the gas.", "r²SCAN+rVV10": -5.95, "HSE06-D3(BJ)": -5.58, "rev-vdW-DF2": -5.73, "RPBE": -5.22}, {"member": "2", "note": "Its own record lists a doubt. Its path ends as *GaF₃–F + F (on 1 Ga and 1 Sb).", "r²SCAN+rVV10": -6.27, "HSE06-D3(BJ)": -5.96, "rev-vdW-DF2": -5.88, "RPBE": -5.14}], "agreement": {"margin": 0.03, "all methods but RPBE": {"on_each_member's_sign": {"agree": 2, "disagree": 0}, "on_each_pair's_order": {"agree": 1, "disagree": 0}}, "all methods": {"on_each_member's_sign": {"agree": 2, "disagree": 0}, "on_each_pair's_order": {"agree": 0, "disagree": 1}}, "HSE06-D3(BJ) against r²SCAN+rVV10": {"on_each_member's_sign": {"agree": 2, "disagree": 0}, "on_each_pair's_order": {"agree": 1, "disagree": 0}, "mean_difference": 0.34, "mean_absolute_difference_as_percent_of_the_mean_size": 5.6, "mean_absolute_difference_in_changes_between_members_as_percent_of_their_mean_size": 18.8}, "rev-vdW-DF2 against r²SCAN+rVV10": {"on_each_member's_sign": {"agree": 2, "disagree": 0}, "on_each_pair's_order": {"agree": 1, "disagree": 0}, "mean_difference": 0.305, "mean_absolute_difference_as_percent_of_the_mean_size": 5.0, "mean_absolute_difference_in_changes_between_members_as_percent_of_their_mean_size": 53.1}, "RPBE against r²SCAN+rVV10": {"on_each_member's_sign": {"agree": 2, "disagree": 0}, "on_each_pair's_order": {"agree": 0, "disagree": 1}, "mean_difference": 0.93, "mean_absolute_difference_as_percent_of_the_mean_size": 15.2, "mean_absolute_difference_in_changes_between_members_as_percent_of_their_mean_size": 125.0}}}]}